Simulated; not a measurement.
{"formula": "ReBrCl6", "space_group": "C2/c", "property": "orbital make-up of the electronic states", "method": {"name": "r²SCAN+rVV10, with Löwdin's projections of the states", "program": "our DFT code", "known_error": "In our tests on 61 crystals, our DFT code and VASP agreed within 0.05 eV on a centre and 1 point on a share nine times in ten, but another choice of orbitals often changes a share by 10 to 60% of itself, and typically moves a centre by 0.1 eV, or by 0.3 for an early metal's d and 0.7 for a metal's p."}, "notes": ["Our DFT code projects the states on free atoms' orbitals, made orthogonal by Löwdin's method, and our own script averages over energy, so counts and shares are approximate.", "A shell's centre is the mean energy of the middle 80% of its filled states, over all its element's atoms, and its marks are the means around their 10% and 90% points. Its count includes its share of the bonds, so a formally empty shell has one too.", "Energies are from the valence-band top, and states are counted down to −12 eV, or −17 for Br 4p and Cl 3p. A shell may have gaps between its marks, so its centre is a mean and needn't be a level. Weight in a distant band can pull a mark far out, and the centre too.", "The shares of the highest filled and the lowest empty state are means over any states that are degenerate with them. Those within 0.3 eV can differ, since a flatter band nearby can outweigh that state.", "The rest of the states lies in shells that aren't named, such as most elements' outer s, or in no orbital, as between the atoms. Most metals' empty p shells aren't projected on, so their neighbours' counts and shares take in part of that weight.", "These states are calculated without spin–orbit coupling, which would split Br 4p and Re 5d.", "The remaining notes are on the crystal's structure and ground state.", "Without a U, the gap in r²SCAN+rVV10 of a compound with moments on an open d shell can be several times too narrow.", "The magnetic orders were compared without spin–orbit coupling, which is strong on Re, and can change which is lowest.", "r²SCAN+rVV10 can choose the wrong magnetic order, or give one to a crystal that really has none."], "caution": "The crystal's structure or ground state is in some doubt; see the notes after the results.", "structure": {"cell": {"a": 12.561, "b": 6.776, "c": 10.534, "beta": 108.72}, "sites": [["Re", "4c", 0.25, 0.25, 0], ["Br", "4e", 0, 0.4627, 0.25], ["Cl", "8f", 0.0919, 0.063, 0.9155], ["Cl", "8f", 0.1386, 0.4575, 0.4698], ["Cl", "8f", 0.2382, 0.2163, 0.21]], "relaxed_in": "r²SCAN+rVV10", "starting_structure": "a calculated one from the Alexandria database"}, "values": {"filled_shells": {"Re 5d": {"electrons_per_atom": 4.8, "centre_eV": -3.91, "lower_mark_eV": -5.5, "upper_mark_eV": -0.3}, "Br 4p": {"electrons_per_atom": 4.9, "centre_eV": -2.3, "lower_mark_eV": -6.1, "upper_mark_eV": -1.0}, "Cl 3p": {"electrons_per_atom": 5.2, "centre_eV": -3.06, "lower_mark_eV": -5.4, "upper_mark_eV": -1.3}}, "shares_within_0.3_eV_of_the_valence_band_top_percent": {"Cl 3p": 48, "Re 5d": 42, "Br 4p": 9, "the rest": 1}, "shares_within_0.3_eV_of_the_conduction_band_bottom_percent": {"Re 5d": 54, "Cl 3p": 44, "Br 4p": 1, "the rest": 2}, "shares_of_the_highest_filled_state_percent": {"Cl 3p": 52, "Re 5d": 42, "Br 4p": 5, "the rest": 1}, "shares_of_the_lowest_empty_state_percent": {"Re 5d": 53, "Cl 3p": 43, "Br 4p": 3, "the rest": 2}}, "ground_state": {"method": "r²SCAN+rVV10", "program": "our DFT code", "energy_above_hull_meV_per_atom": 47, "magnetic_order": "antiferromagnetic"}, "notes_on_the_results": {"notes": ["The remaining notes are on the crystal's structure and ground state.", "In its magnetic order, a distortion shifts atoms by up to 0.01 Å, which is averaged out in the structure that is given."]}, "run_times": {"this_property": ["Our DFT code, r²SCAN+rVV10 single point with density of states (32 atoms, 36 k-points, 240-point k-mesh for the density of states, spin-polarised): 14 min on 16 vCPUs (Intel Xeon)."]}}